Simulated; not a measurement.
{"kind": "the pinning of a ferroelectric domain wall by a point defect", "material": "HfO₂", "phase": "the polar orthorhombic phase (Pca2₁), with its long axis a, its polar and spacer layers of oxygen stacked along b, and its polar axis c. Its non-polar parent is taken as the cubic fluorite", "condition": "on its own relaxed lattice", "wall": "head-to-tail 90° wall on (011), a twin that exchanges b and c, by the operation (a,c,b)", "domains": "B is A under the operation (a,c,b) about a cation's site of the cubic fluorite. The tetragonal pattern is the oxygen columns' alternating shift along a.", "route": "As the wall moves, each oxygen stays within its own tetrahedron of cations.", "defect": "Si in place of Hf, neutral", "site": "at (0, 0, 0) of the non-polar parent's cell", "method": "Plane-wave PAW DFT at 0 K, with no applied field and no zero-point energy, in our DFT code, whose builds are named with the runs below. The main method is r²SCAN+rVV10, on whose forces the structures were relaxed. The periodic cell has 264 sites and two walls, and is 39 Å long. Its vectors are held at the clean cell's, midway through a step. The defect repeats every 8.8 Å along the wall, one to 74 Å², and every energy is for that area. One wall was put at 4 places, 3.6 Å apart. At each, the defect began on its own site, wherever the switching had carried that, and its diffusion wasn't searched. Deep in a domain the defect lies 11.8 Å or more from either wall. Each time DFT relaxed it, the learned potential PET-MAD then relaxed 11 shaken copies, and DFT tried the lowest other forms that it found, and those from the wall's other places, if any. PET-MAD also relaxed up to 10 starts each time with one nearby oxygen moved by about 1 Å. DFT tried up to three low forms from those, and any like forms from the other places, short of a hop, which lowered none of the structures. A wall's stated distance leaves out any slide or lean of under a fifth of a step. At its lowest place, the host's moves and any empty site count from a clean cell whose wall lies only about there, which can shift them by 0.1 Å or more. A climbing elastic band joins each place to the next. It began on the clean wall's path, and on another too where PET-MAD found a lower one from other orders of the moving rows. The values in r²SCAN, PBEsol, LDA and HSE06 are single points on the main method's structures, stretched to each one's own lattice, which tend to agree better than separate relaxations would. Our DFT code's energies are on a shifted 2×2×1 k-mesh, at a cutoff of 540 eV (510 in HSE06). Its search for lower electronic states was on for each of those points, which were closed shells, without spin.", "numerical_checks": "For 55 cases in AlN, GaN and ZnO, a cell of 1.5 or 2 times the area, with longer columns, changed 54 bindings by 0.012 eV on average (7% of their mean size, and 0.15 eV at most, though some under 0.04 eV rose by half or more), and one by 0.22 eV, or 46% (GaN's N vacancy with a charge of +3, which took another form in the wider cell). But the barrier through the defect, less the clean wall's, fell in 46 of the 47 that have one, on average by about 100% of its mean size, and in nine enough to change its sign. For three defects in PbTiO₃, at 2.25 times the area, those two changes were 27% and 87%. For six at HfO₂'s Pbca wall, at twice the area, they were 7% and 104%, and for a charged vacancy the second changed sign. At another of HfO₂'s (010) walls three bindings fell by 8 to 38%, most for a charged vacancy that had held the wall partway through a step. So barriers, and such bindings, hold only for the cell that is named. Other walls of fluorites, and the niobates, hadn't been compared so. In 16 cases VASP's bindings on the same structures differed by 4% on average. Three times as many shaken copies changed none of 15 defects in AlN, HfO₂ and PbTiO₃ by over 1 meV, but shakes can miss a lower form altogether. Only fluorites can have had such starts, and the method says if they did. ", "series": ["The head-to-tail 90° wall on (011), a twin that exchanges b and c, by the operation (a,c,b), moving so that each oxygen stays within its own tetrahedron of cations, in HfO₂, on its own relaxed lattice, with a defect at (0, 0, 0) of the non-polar parent's cell, in a supercell of 264 sites, changing the defect", "The head-to-tail 90° wall on (011), a twin that exchanges b and c, by the operation (a,c,b), moving so that each oxygen stays within its own tetrahedron of cations, with Si in place of a cation, neutral, at (0, 0, 0) of the non-polar parent's cell, in a supercell of 264 sites, changing the crystal"], "lab_check": "No measured wall energy, barrier or binding energy was found for HfO₂ or ZrO₂, so these values are unchecked. Of the first twelve 180° walls calculated in Hf₀.₅Zr₀.₅O₂, the main method's lowest is the one that is locally Pbca, which is the one that has been imaged (PMC8814215). That is a weak test, since earlier calculations agree. A preprint's line scans find more La at two of HfO₂'s walls than in the domains (arXiv:2603.15041), and our mark, set beforehand, was that La paired with a vacancy binds by over 0.05 eV at more than half of the walls. It does so at four of the six that were calculated, one of them by only 0.07 eV, and the other two give no binding, since the vacancy hops. That too is weak, as it tests only a sign, and our rule for telling a hop was settled after those runs.", "doubts": ["Some of these results are doubtful; see the notes after them."], "frame": "The wall lies in the xy plane, with the domain A above it and B below, and a step moves it upwards, so that B grows. From the non-polar parent, A's cations are shifted against its anions towards +x, and B's towards −x, and at a 90° wall both towards +z as well. A row is a line of atoms along x.", "meanings": "The binding energy is how far the lowest of the wall's places lies below the defect deep in the domain that it prefers. It's about zero or negative for a defect that repels the wall. The highest climb is the largest rise from any place to a later one as the wall passes, where steps beyond those calculated are taken to have the clean barrier.", "binding_energy_eV": {"r²SCAN+rVV10": 0.552, "r²SCAN": 0.572, "PBEsol": 0.483, "LDA": 0.547, "HSE06": 0.591}, "energy_deep_in_B_less_that_deep_in_A_eV": {"r²SCAN+rVV10": 0.001, "r²SCAN": 0.001, "PBEsol": 0.001, "LDA": 0.0, "HSE06": 0.002}, "clean_wall's_barrier_eV": {"r²SCAN+rVV10": 0.069, "r²SCAN": 0.064, "PBEsol": 0.079, "LDA": 0.088, "HSE06": 0.06}, "highest_climb_to_pass_the_defect_upwards_and_downwards_eV": {"r²SCAN+rVV10": [0.622, 0.621], "r²SCAN": [0.637, 0.636], "PBEsol": [0.563, 0.562], "LDA": [0.635, 0.635], "HSE06": [0.654, 0.651]}, "agreement": "The methods agree on the sign of the defect's binding energy to the wall, and span 18% of the largest value. The methods agree on the sign of the highest climb to pass the defect, in the harder direction, less the clean wall's barrier, and span 19% of the largest value.", "as_the_wall_passes": {"states": ["defect deep in A", "wall 0.1 Å above the defect", "top of band 1", "wall 1.1 Å above the defect", "defect deep in B"], "energies_eV": {"r²SCAN+rVV10": [0.0, -0.546, -0.4, -0.552, 0.001], "r²SCAN": [0.0, -0.572, -0.379, -0.487, 0.001], "PBEsol": [0.0, -0.379, -0.296, -0.483, 0.001], "LDA": [0.0, -0.362, -0.319, -0.547, 0.0], "HSE06": [0.0, -0.591, -0.375, -0.455, 0.002]}}, "in_r²SCAN+rVV10": {"clean_wall_energy_mJ_per_m2": 348, "single_domain": {"lattice_Å": {"a": 5.231, "b": 5.018, "c": 5.043}, "change_of_polarisation_as_the_wall_passes_by_Berry_phases_µC_per_cm2": 76.6}, "deep_in_A": {"Si in place of Hf": {"distances_to_the_nearest_counter_ions_Å": [1.76, 1.79, 1.79, 1.85, 1.92, 2.02, 3.03, 3.25], "Bader_charge": 3.29}, "furthest_move_of_a_host_atom": "O, by 0.63 Å"}, "deep_in_B": {"Si in place of Hf": {"distances_to_the_nearest_counter_ions_Å": [1.76, 1.79, 1.79, 1.85, 1.92, 2.02, 3.03, 3.25], "Bader_charge": 3.29}, "furthest_move_of_a_host_atom": "O, by 0.63 Å"}, "at_the_lowest_of_the_wall's_places": {"Si in place of Hf": {"distances_to_the_nearest_counter_ions_Å": [1.78, 1.79, 1.81, 1.85, 1.86, 1.97, 3.11, 3.25], "Bader_charge": 3.3}, "furthest_move_of_a_host_atom": "O, by 0.53 Å"}}, "from_the_last_filled_level_to_the_first_empty_one_on_the_k-mesh_deep_in_A_deep_in_B_and_at_the_lowest_place_eV": {"r²SCAN+rVV10": [4.91, 4.91, 4.8], "HSE06": [6.04, 6.04, 5.93], "with_the_walls_and_no_defect": {"r²SCAN+rVV10": 4.98, "HSE06": 6.11}}, "structure_in_r²SCAN+rVV10": {"about": "The atoms within 3.9 Å of the defect at the lowest of the wall's places, in Å from it.", "atoms": ["Si 0.000 0.000 0.000", "O -1.437 -1.016 -0.285", "O -0.066 0.321 1.762", "O 0.427 0.386 -1.713", "O -1.141 1.453 -0.044", "O 1.299 -1.330 -0.051", "O 1.624 1.098 0.192", "O 0.204 -2.241 2.150", "Hf 1.778 2.187 -1.551", "O 0.055 -2.257 -2.337", "Hf 3.221 -0.532 0.127", "Hf -1.681 2.145 1.912", "Hf 1.979 2.087 1.970", "Hf -0.145 -0.467 -3.458", "Hf -1.934 2.445 -1.647", "O 0.159 3.046 1.937", "Hf -3.620 -0.486 0.123", "Hf 0.189 -0.675 3.588", "Hf -1.835 -2.767 -1.620", "O 0.042 3.044 -2.162", "Hf 1.705 -3.058 -1.533", "O -1.723 1.103 -3.265", "O -3.470 0.886 -1.454"]}, "notes_on_the_results": {"doubts": ["At 3 of its places the flat wall was no minimum, and all or part of it moved with no barrier.", "The wall rested on only one side of the defect, so no band passes it, and the highest climb is only an estimate from the clean barrier."]}, "run_times": ["r²SCAN+rVV10 relaxation of the unit cell in our DFT code, with starts or steps proposed by the learned potential PET-MAD, and its Berry phases (12 atoms): 73 s on 8 vCPUs (AMD EPYC).", "r²SCAN+rVV10 relaxations and elastic bands of a clean wall in our DFT code, with starts or steps proposed by the learned potential PET-MAD (132 atoms): 3,622 s on 8 vCPUs (AMD EPYC).", "r²SCAN+rVV10 single points in our DFT code, with a search for lower electronic states (132 atoms): 1,053 s on 8 vCPUs (AMD EPYC).", "r²SCAN+rVV10 relaxations and elastic bands of the clean wall in the defect's cell, in our DFT code, with starts or steps proposed by the learned potential PET-MAD (264 atoms): 4,125 s on 32 vCPUs (AMD EPYC).", "r²SCAN+rVV10 relaxations of the defect with the wall at one place, in our DFT code, with starts or steps proposed by the learned potential PET-MAD, 6 runs (264 atoms): 1,024 to 3,479 s each on 16 vCPUs (Intel Xeon).", "r²SCAN+rVV10 relaxations in our DFT code, where the defect's forms at the wall's places differed, from each other's (264 atoms): 5,731 s on 16 vCPUs (AMD EPYC).", "a search by the learned potential PET-MAD for forms of the defect with one anion moved far, and r²SCAN+rVV10 relaxations in our DFT code of any low ones, 6 runs: 90 to 192 s each on 16 vCPUs (AMD EPYC, Intel Xeon Platinum 8488C).", "r²SCAN+rVV10 elastic bands of one step of the wall, in our DFT code, with starts or steps proposed by the learned potential PET-MAD (264 atoms): 5,273 s on 16 vCPUs (Intel Xeon).", "r²SCAN+rVV10 single points in our DFT code, with a search for lower electronic states, 2 runs (264 atoms): 2,126 to 5,472 s each on 16 vCPUs (AMD EPYC, AMD EPYC 9755).", "r²SCAN relaxation of the unit cell in our DFT code, with starts or steps proposed by the learned potential PET-MAD, and its Berry phases (12 atoms): 61 s on 8 vCPUs (AMD EPYC).", "r²SCAN single points in our DFT code, with a search for lower electronic states, 2 runs (264 atoms): 1,973 to 3,841 s each on 16 vCPUs (AMD EPYC, Intel Xeon 6975P-C).", "PBEsol relaxation of the unit cell in our DFT code, with starts or steps proposed by the learned potential PET-MAD, and its Berry phases (12 atoms): 63 s on 8 vCPUs (AMD EPYC).", "PBEsol single points in our DFT code, with a search for lower electronic states, 2 runs (264 atoms): 509 to 840 s each on 16 vCPUs (AMD EPYC).", "LDA relaxation of the unit cell in our DFT code, with starts or steps proposed by the learned potential PET-MAD, and its Berry phases (12 atoms): 55 s on 8 vCPUs (AMD EPYC).", "LDA single points in our DFT code, with a search for lower electronic states, 2 runs (264 atoms): 508 to 1,431 s each on 16 vCPUs (AMD EPYC).", "HSE06 relaxation of the unit cell in our DFT code, with starts or steps proposed by the learned potential PET-MAD (12 atoms): 63 s on 8 vCPUs (AMD EPYC).", "HSE06 single points in our DFT code, with a search for lower electronic states, 2 runs (264 atoms): 245 to 263 s each on one H100."]}